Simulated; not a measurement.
{"formula": "Zr2AuZn", "space_group": "P4/mmm", "property": "orbital make-up of the electronic states", "method": {"name": "r²SCAN, with Löwdin's projections of the states", "program": "our DFT code", "known_error": "In our tests on 61 crystals, our DFT code and VASP agreed within 0.05 eV on a centre and 1 point on a share nine times in ten, but another choice of orbitals often changes a share by 10 to 60% of itself, and typically moves a centre by 0.1 eV, or by 0.3 for an early metal's d and 0.7 for a metal's p."}, "notes": ["Our DFT code projects the states on free atoms' orbitals, made orthogonal by Löwdin's method, and our own script averages over energy, so counts and shares are approximate.", "A shell's centre is the mean energy of the middle 80% of its filled states, over all its element's atoms, and its marks are the means around their 10% and 90% points. Its count includes its share of the bonds, so a formally empty shell has one too.", "In our tests against measurement (in arXiv:1505.05245 and arXiv:2007.11150), r²SCAN put the d states of Zn and Cd 1.6 to 3.2 eV too high.", "Energies are from the Fermi level, and states are counted down to −12 eV, or −17 for Zr 4d and Zn 3d. A shell may have gaps between its marks, so its centre is a mean and needn't be a level. Weight in a distant band can pull a mark far out, and the centre too.", "Densities of states are of both spins, and are converged to about 5%, except beside narrow peaks and in dips. Those at the Fermi level are averaged over about 0.1 eV, so beside a steep edge they take in its tail.", "The rest of the states lies in shells that aren't named, such as most elements' outer s, or in no orbital, as between the atoms. Most metals' empty p shells aren't projected on, so their neighbours' counts and shares take in part of that weight.", "These states are calculated without spin–orbit coupling, which would split Au 5d."], "caution": "The crystal's structure or ground state is in some doubt; see the notes after the results.", "values": {"filled_shells": {"Zr 4d": {"electrons_per_atom": 3.3, "centre_eV": -1.72, "lower_mark_eV": -5.5, "upper_mark_eV": -0.2}, "Au 5d": {"electrons_per_atom": 9.6, "centre_eV": -5.14, "lower_mark_eV": -6.0, "upper_mark_eV": -3.6}, "Zn 3d": {"electrons_per_atom": 9.9, "centre_eV": -7.04, "lower_mark_eV": -7.2, "upper_mark_eV": -6.8}}, "states_at_the_fermi_level_per_eV_per_atom": 0.88, "mean_states_per_eV_per_atom_in_ranges_from_the_fermi_level": {"−1.5 to 0 eV": 0.83, "−0.3 to 0 eV": 0.98, "0 to 0.3 eV": 0.84, "0 to 1.5 eV": 0.64}, "shares_at_the_fermi_level_percent": {"Zr 4d": 80, "Au 5d": 4, "Zn 3d": 1, "the rest": 15}, "states_at_the_fermi_level_per_eV_per_atom_of_its_element": {"Zr 4d": 1.4, "Au 5d": 0.15, "Zn 3d": 0.025}}, "structure": {"cell": {"a": 3.115, "c": 7.817}, "sites": [["Zr", "2g", 0, 0, 0.2586], ["Au", "1c", 0.5, 0.5, 0], ["Zn", "1d", 0.5, 0.5, 0.5]], "relaxed_in": "r²SCAN", "starting_structure": "a calculated one from the Alexandria database"}, "ground_state": {"method": "r²SCAN", "program": "our DFT code", "energy_above_hull_meV_per_atom": 67, "magnetic_order": "none", "kind_of_order_is_decided_in_this_method": false}, "notes_on_the_results": {"notes": ["Within 1.5 eV of the Fermi level the density of states, per eV and atom and averaged over about 0.1 eV, is highest (1.23) at −0.35 eV. It stays above half of that from −1.23 to +0.83 eV. Within 1.5 eV of the Fermi level it is lowest (0.42) at the upper end of that range.", "The remaining notes are on the crystal's structure and ground state.", "The magnetic order is undecided, since the lowest states are too close to rank with confidence."]}, "run_times": {"this_property": ["Our DFT code, r²SCAN single point with density of states (4 atoms, 605 k-points, 3,969-point k-mesh for the density of states): 20 s on 4 vCPUs (AMD EPYC)."]}}